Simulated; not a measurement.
{"formula": "C12H9I2N3Pb", "space_group": "Cc", "property": "Bader charges", "method": {"name": "r²SCAN+rVV10, with Bader's analysis of the density", "program": "our DFT code", "known_error": "In our tests on over 100 crystals, our DFT code's and VASP's mean charges of an element differed by 0.01 e in the median, and by about 0.3 e at most, in perchlorates, where our DFT code's match a calculation with all the electrons."}, "notes": ["Sites are numbered by element in the order of the structure's list, and are given only where an element's atoms differ by 0.05 e or more.", "A Bader charge is not an oxidation state: in a salt it's usually smaller, and in an alloy it also counts how the atoms share the space.", "Our own script averages the atoms' charges, and gives any maximum of the density on a bond between two like atoms of a non-metal or metalloid to those atoms.", "The values leave out spin–orbit coupling."], "caution": "The crystal's structure or ground state is in some doubt; see the notes after the results.", "structure": {"cell": {"a": 9.89, "b": 19.403, "c": 8.159, "beta": 115.74}, "sites": [["Pb", "4a", 0.0049, 0.0427, 0.0054], ["C", "4a", 0.0188, 0.3407, 0.0823], ["C", "4a", 0.0345, 0.7869, 0.5939], ["C", "4a", 0.057, 0.277, 0.1857], ["C", "4a", 0.1179, 0.2752, 0.3765], ["C", "4a", 0.1369, 0.1529, 0.3661], ["C", "4a", 0.1574, 0.2132, 0.4671], ["C", "4a", 0.339, 0.2935, 0.0269], ["C", "4a", 0.365, 0.353, 0.1338], ["C", "4a", 0.3749, 0.2303, 0.1101], ["C", "4a", 0.4371, 0.2258, 0.302], ["C", "4a", 0.4656, 0.289, 0.3989], ["C", "4a", 0.4669, 0.1624, 0.3953], ["N", "4a", 0.0326, 0.4014, 0.1683], ["N", "4a", 0.0765, 0.1529, 0.1861], ["N", "4a", 0.4277, 0.3506, 0.3138], ["H", "4a", 0.0097, 0.4456, 0.0964], ["H", "4a", 0.0824, 0.4064, 0.3048], ["H", "4a", 0.1355, 0.3224, 0.4546], ["H", "4a", 0.171, 0.1033, 0.4335], ["H", "4a", 0.2046, 0.2101, 0.6141], ["H", "4a", 0.2898, 0.2991, 0.8803], ["H", "4a", 0.3328, 0.4034, 0.0711], ["H", "4a", 0.3541, 0.1831, 0.0313], ["H", "4a", 0.4425, 0.115, 0.3171], ["I", "4a", 0.2585, 0.0444, 0.862], ["I", "4a", 0.2531, 0.4469, 0.6624]], "relaxed_in": "r²SCAN+rVV10", "starting_structure": "a measured one from the Crystallography Open Database"}, "values": {"mean_charges_e": {"Pb": 1.13, "C": 0.22, "N": -1.33, "H": 0.16, "I": -0.6}, "charges_of_unlike_sites_e": {"C1": 0.54, "C2": 0.53, "C3": 0.0, "C4": -0.04, "C5": 0.57, "C6": 0.0, "C7": -0.02, "C8": 0.56, "C9": -0.04, "C10": 0.0, "C11": 0.52, "C12": 0.0, "N1": -1.29, "N2": -1.35, "N3": -1.35, "H1": 0.45, "H2": 0.44, "H3": 0.09, "H4": 0.09, "H5": 0.08, "H6": 0.07, "H7": 0.08, "H8": 0.09, "H9": 0.07}, "mean_basin_volumes_Å3": {"Pb": 26.2, "C": 9.9, "N": 14.8, "H": 6.2, "I": 52.2}}, "ground_state": {"method": "r²SCAN+rVV10", "program": "our DFT code", "energy_above_hull_meV_per_atom": 147, "magnetic_order": "none"}, "notes_on_the_results": {"notes": ["The remaining notes are on the crystal's structure and ground state.", "Spin–orbit coupling narrows the gap in r²SCAN+rVV10 little, if at all. In our tests on such compounds of Pb, Bi or Po, that gap was typically 20 to 30% narrower than HSE06's, which may itself be too wide."]}, "run_times": {"this_property": ["Our DFT code, r²SCAN+rVV10 single point with Bader charges (54 atoms, 63 k-points): 65 s on 16 vCPUs (AMD EPYC)."]}}